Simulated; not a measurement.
{"material": "amorphous La₆₁Al₂₉Ba₁₀ oxide", "nominal_atomic_percent": {"Al": 11.84, "Ba": 4.08, "La": 24.9, "O": 59.18}, "how_its_cells_were_made": "The learned potential PET-MAD-S 1.6 cooled 6 melts of about 99 atoms (starting temperature 3600 to 4400 K) at 80 to 97 K/ps, with its pressure corrected to DFT's, to 45% of their starting temperature, and then to 300 K in a few ps. VASP, in r²SCAN+rVV10 without spin, then relaxed each glass's atoms and volume at 0 K. Springs kept the hot anions from pairing. So fast a quench leaves more disorder than a real glass has, and the composition may really crystallise or unmix.", "cell": "Number 1 of 6. One cell's values scatter about the glass's.", "atoms_in_the_cell": {"Al": 12, "Ba": 4, "La": 24, "O": 58}, "structure": {"method": "A learned potential's quench, last relaxed in r²SCAN+rVV10 by our DFT code.", "cubic_cell_side_angstrom": 11.683, "positions_angstrom": {"Al": [[7.33, 5.03, 7.11], [7.92, 11.4, 8.98], [3.01, 9.37, 6.59], [5.24, 11.22, 7.7], [4.37, 2.76, 0.19], [7.73, 1.24, 2.91], [0.88, 3.18, 2.4], [5.47, 5.8, 1.5], [10.79, 4.17, 0.28], [9.93, 8.89, 8.98], [8.67, 6.31, 1.89], [0.44, 7.72, 6.9]], "Ba": [[6.58, 7.39, 10.22], [11.35, 8.2, 0.27], [4.7, 11.3, 3.68], [7.55, 3.38, 0.52]], "La": [[10.85, 0.92, 3.83], [2.59, 5.69, 11.19], [3.93, 3.58, 3.29], [4.54, 3.26, 8.87], [0.89, 6.04, 3.6], [9.0, 2.67, 8.64], [8.21, 10.65, 5.88], [5.81, 11.56, 11.39], [11.33, 11.28, 7.46], [9.01, 3.98, 4.0], [0.98, 2.29, 9.49], [9.4, 7.4, 5.21], [7.46, 9.3, 2.09], [0.94, 9.7, 3.75], [5.78, 7.36, 4.69], [10.41, 5.81, 9.03], [0.37, 3.86, 6.15], [3.23, 5.78, 7.04], [2.06, 10.12, 9.7], [2.11, 0.52, 1.17], [2.67, 1.17, 6.29], [3.67, 8.78, 1.11], [6.43, 2.08, 5.88], [10.34, 0.76, 11.65]], "O": [[5.06, 5.74, 3.2], [3.84, 5.53, 9.26], [10.47, 7.92, 7.55], [2.36, 4.84, 5.01], [2.39, 3.23, 7.65], [2.97, 3.08, 10.84], [1.78, 1.88, 3.13], [11.03, 3.74, 8.22], [0.11, 2.8, 0.86], [8.93, 10.13, 8.25], [0.01, 5.4, 11.04], [7.15, 6.09, 0.98], [9.76, 4.97, 1.5], [11.31, 9.7, 9.66], [0.92, 6.14, 7.49], [0.21, 1.48, 5.97], [4.35, 2.01, 4.88], [10.61, 1.08, 9.07], [3.81, 7.88, 6.06], [8.2, 3.68, 6.28], [11.35, 3.48, 3.64], [6.92, 11.63, 2.05], [9.19, 1.75, 2.05], [4.26, 1.56, 1.43], [3.84, 10.19, 7.89], [9.75, 3.25, 10.88], [6.19, 9.32, 0.18], [5.66, 4.36, 7.02], [2.7, 10.43, 2.47], [1.64, 0.41, 8.27], [3.58, 10.77, 11.4], [1.38, 7.85, 2.36], [11.49, 11.26, 2.06], [7.46, 6.61, 6.38], [10.5, 5.43, 5.2], [8.08, 5.0, 8.74], [5.36, 8.77, 2.92], [0.86, 0.38, 10.96], [6.86, 2.73, 3.34], [9.37, 7.89, 1.9], [6.27, 10.81, 9.06], [2.14, 8.05, 11.03], [7.69, 8.91, 4.48], [4.52, 6.73, 0.39], [10.56, 10.63, 5.19], [7.92, 0.86, 7.61], [8.36, 0.84, 4.52], [5.66, 2.3, 10.74], [4.77, 1.25, 7.67], [4.96, 4.18, 1.0], [1.94, 4.55, 2.05], [2.55, 10.56, 5.36], [8.22, 0.41, 10.56], [1.47, 9.02, 7.42], [5.92, 11.11, 6.06], [0.29, 7.82, 5.14], [8.17, 6.05, 3.57], [9.27, 7.69, 10.07]]}}, "density": {"method": "The volume that VASP's r²SCAN+rVV10 gave after the learned potential's quench.", "known_error": "It was 4% from the measured density (root mean square) in 45 oxide glasses and dense films.", "g_per_cm3": 5.35}, "thermal_conductivity": {"method": "Calculated by the harmonic theory of Allen and Feldman, in r²SCAN+rVV10 without spin, by our plane-wave PAW DFT code. That relaxed the cell's atoms again at its volume, to 0.003 eV/Å, and found its force constants by perturbation theory, at 500 eV and Γ. They were interpolated to 4×4×4 wavevectors, with the long-ranged forces of the Born charges. A mode's diffusivity sums its couplings to the others by the heat flux, and we gave that sum's delta function a Gaussian's standard deviation of 0.93 meV, which is four spacings of the lower half of the modes. The modes have Bose–Einstein statistics, and the structure is frozen at every temperature. Anharmonicity, the long free paths of sound waves, any electrons' heat and a film's interfaces are left out.", "known_error": "It usually reads low, and it failed its check on films. For about 55 bulk oxide glasses at room temperature, it gave a median 0.8 of the measured value, and 0.65 to 1.1 for eight in ten. About a quarter of those were measured as diffusivities, which we multiplied by our own heat capacities. For 19 oxide and nitride films the median was 0.8 too, but that range was 0.5 to 1.6, and it predicted the changes between one laboratory's films no better than assuming none. In–Zn and In–Ga–Zn oxides read 0.45 to 0.75, and no oxide of Hf or Zr could be checked. Other temperatures are nearly unchecked, and the cold values can be much lower still, as Si₃N₄'s was at 100 K.", "at_300_k_w_per_m_k": 0.656, "along_x_y_and_z_at_300_k_w_per_m_k": [0.675, 0.66, 0.634], "by_temperature_w_per_m_k": {"100 K": 0.361, "150 K": 0.484, "200 K": 0.565, "250 K": 0.62, "300 K": 0.656, "400 K": 0.7, "500 K": 0.724, "600 K": 0.738}}, "dielectric_response": {"method": "Perturbation theory in r²SCAN+rVV10 by our DFT code, on a shifted 2×2×2 mesh, with the ions' part from the harmonic modes at Γ. One soft mode can dominate that part in a cell.", "known_error": "These weren't themselves checked against measurements. In 356 oxide cells both constants were a median 2% above those of a method in VASP, whose static constant erred by about 25% against measured oxides. That one was 1.6 to 1.8 times too high for five of nine films with much La or Zr, and only 0.4 to 0.6 of the four highest measured constants, those of Nb₂O₅, SrTa₂O₆, LaLuO₃ and a bismuth borate.", "electronic_dielectric_constant": 3.7, "static_dielectric_constant": 18.2, "mean_born_charges_e": {"Al": 2.54, "Ba": 2.73, "La": 3.95, "O": -2.35}}, "run_times": ["r²SCAN+rVV10 relaxation, perturbation theory with a field and Allen–Feldman sums in our DFT code (98 atoms): 658 s on 16 vCPUs (AMD EPYC)."]}